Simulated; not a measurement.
{"step": "Al(C2H5)3* → Al(C2H5)2* + C2H5*", "covered_by": "Cl*, 12 in the cell, or 8.2 a nm²", "face": "θ-CuAl₂(001)", "about": "Part of a network of reactions for the thermal atomic layer deposition of CuAl2 on itself. The slab was cut from the crystal at rev-vdW-DF2's lattice (a = 6.044, c = 4.870 Å), and is 7.1 Å thick, with its lowest 55% of atoms held and Al outermost. In rev-vdW-DF2 it had the lowest surface energy of 29 endings of 9 low-index faces that aren't polar, each in its smallest cell, at chemical potentials midway between those of the film's equilibria with its two neighbouring solids. In rev-vdW-DF2's tests of this slab with Cl, CO and an adatom, a finer k-mesh than the energies' moved an energy of adsorption by up to 0.07 eV (5.8%), a wider cell (where the site was the same) by 0.02 eV (1.8%), and more held layers by 0.10 eV (8.0%), where the percentages are of those energies' mean size. The film is taken to be this form of the crystal, though it may grow in another, or be amorphous.", "method": "Plane-wave PAW DFT in our DFT code. rev-vdW-DF2 made the structures and vibrations, from starts that learned potentials proposed, and r²SCAN+rVV10, optB88-vdW and RPBE are single points on those structures. optB88-vdW is close kin to rev-vdW-DF2, so their agreement shows little. RPBE has no dispersion, so it binds large fragments too weakly, to the slab and to each other. A star marks what is adsorbed. Energies are electronic, with no zero-point energy unless they say so. PET-MAD ran with D3 dispersion. The slab is Al64Cu24, with its lowest 48 atoms held, in a cell of 1.46 nm² by 27.5 Å, with a dipole correction. Its k-mesh is 3×3 for structures and 3×3 for energies, which are extrapolated from a Gaussian smearing of 0.2 eV. Each energy had a search for lower electronic states. rev-vdW-DF2's also tested for a magnet, and the other methods have spin only where it found one. In a bond or a structure the slab's atoms are marked (s) and the layer's (l), and z is from the slab's highest atom under the layer alone. Atoms count as bonded within 1.22 times the sum of their covalent radii plus 0.1 Å, and hollows of different stacking aren't told apart. Wavenumbers are with the slab held still, so by the reduced mass the stretch of a bond to one of its atoms is too low, by up to about half where that atom is much the lighter. The layer is held still too, so the stretch of a heavy atom's bond to one of its light atoms can be several times too low. The layer's copies are spectators, and whatever the equation names is added to them. Every structure has that same count, which stay whole on the slab but are arranged anew, and its energy is taken against the layer alone, as its own search arranged it, which needn't be the lowest way. What is added can squeeze the spectators into the rest of a small cell, which can cost more than on a wide face at this coverage. Only a metal atom that is added, bare or in a complex, may bond to spectators, and not if one of its ligands is their like. Any other bond to one counts as another species, and so as another step. Whether such a layer would form, or last at a process's temperature, isn't tested here. Each reactant and product is at its lowest found, in a cell of its own with the whole layer. But Al(C2H5)3* was sought by landing the free molecule, so a lower form may lie behind a barrier. A path may pass through such a form, and the values still count from the given one.", "the_layer_alone_in_rev-vdW-DF2": {"copies_by_their_bonds": {"Cl to 2 Al": 8, "Cl to 1 Al": 4}, "it_rebuilds_the_face": "It moves atoms of the slab by up to about 0.8 Å."}, "search": "The learned potential PET-MAD began 18 scans and 40 guesses with the bonds half made, tried tops in 96 further arrangements of the spectators, and refined the lowest. DFT tried 2 of its lowest paths, and a lower one may exist. Moves between sites, of the spectators too, are taken to be faster than the step.", "known_errors": ["Against 15 barriers of small molecules on Ru, Rh, Ir and NiAl, derived from measurements (three are those of functionals that match molecular beams, one of them RPBE), the mean absolute error was 0.41 eV (46% of the mean size) in rev-vdW-DF2, 0.50 (55%) in r²SCAN+rVV10, 0.35 (39%) in optB88-vdW and 0.16 (18%) in RPBE. On average rev-vdW-DF2 put the 7 from the gas 0.56 eV (77%) too low, the 5 splittings on the surface 0.29 eV (31%) too low and the 3 recombinations 0.28 eV (22%) too high. In rev-vdW-DF2, 29 differences between them of over 0.2 eV (0.87 on average) were 58% off, and 86% had the right sign. So rev-vdW-DF2 missed our pass mark (0.2 eV and 25%, with differences under 50% off and 85% right in sign). RPBE met it. Trends between faces are barely tested. No measured case had a halogen, a precursor or a large ligand, or was on Mo or a silicide.", "In all 26 whole reactions that were checked against tabulated enthalpies (of metal halides, carbonyls and RuO₄), all four methods put the way from the gaseous precursor to the film too far uphill, by a mean 1.6 to 1.9 eV a molecule (47% to 57% of the mean size). Their spread doesn't show this error, and how it's shared among the steps is unknown.", "That check is of clean faces. Among spectators only two values were checked, water's binding among O on Ru and CO's barrier to burning among O on Rh (with 0.44 of a layer, against the measured 0.5), and the mean absolute error was 0.18 eV (20% of the mean size) in rev-vdW-DF2, 0.33 (37%) in r²SCAN+rVV10, 0.18 (21%) in optB88-vdW and 0.27 (30%) in RPBE. These are too few for a pass.", "A lower arrangement may exist. A fragment that is no step's reactant has seldom had such a start.", "Of 161 random states and tops on covered faces, a search twice as long from another seed found one lower by over 0.1 eV for 29 (18%), by 1.12 eV at most, and only a higher one for 25. It found one for 1 of the 2 that had none.", "In 14 random cases with no spin in the narrower cells, VASP's r²SCAN+rVV10 gave the saddles' heights over their two ends within 0.008 eV of this program's on average (1.0% of their mean size), and 0.04 eV at worst."], "outcome": "The top is a saddle that was converged on DFT's forces, with a negative curvature along its mode. DFT relaxations from its two sides gave the structures before and after it. Those could stop at 0.05 eV/Å, so either may be a shelf and no true minimum.", "top_above_the_reactants_eV": {"covered": {"rev-vdW-DF2": 0.47, "r²SCAN+rVV10": 0.71}, "clean": {"rev-vdW-DF2": 0.15, "r²SCAN+rVV10": 0.05, "optB88-vdW": 0.23, "RPBE": 0.27}}, "top_above_the_free_molecule_eV": {"covered": {"rev-vdW-DF2": -0.18, "r²SCAN+rVV10": 0.03, "optB88-vdW": -0.45, "RPBE": 1.32, "range": "1.77 eV, 358% of their mean size (0.48 eV without RPBE)", "signs": "differ, but only by RPBE's"}, "clean": {"rev-vdW-DF2": -1.08, "r²SCAN+rVV10": -1.29, "optB88-vdW": -1.07, "RPBE": 0.25}}, "rise_of_the_top_from_the_clean_face_eV": {"rev-vdW-DF2": 0.9, "r²SCAN+rVV10": 1.32, "optB88-vdW": 0.62, "RPBE": 1.06, "range": "0.70 eV, 72% of their mean size (0.70 eV without RPBE)", "signs": "agree"}, "rates": {"about": "By transition-state theory, at kT/h over the highest in free energy of the top and the two sides, with no tunnelling, diffusion or count of equivalent paths. Where two fragments meet, a constant is per site, and is to be multiplied by both coverages. The adsorbate's atoms vibrate harmonically on a rigid slab, with imaginary modes and those under 50 cm⁻¹ raised to that, which understates the entropy of what is loosely bound. They leave out the layer's own vibrations and the entropy of its arrangements. The products apart have no energy here, so no rise to them is counted.", "°C": [200, 300, 400], "forward": {"rev-vdW-DF2_zero_point_change_to_the_top_eV": 0.05, "rev-vdW-DF2_prefactor_over_the_top_at_300_°C_per_s": "4.2e+11", "log10_rate_constant_per_s": {"rev-vdW-DF2": [6.1, 7.0, 7.7], "r²SCAN+rVV10": [3.6, 5.0, 5.9], "optB88-vdW": [6.8, 7.6, 8.2], "RPBE": [0.6, 2.5, 3.8], "range": [6.2, 5.1, 4.4], "range_without_RPBE": [3.2, 2.6, 2.3]}}, "from_the_gas": {"about": "Of an ideal gas that is trapped at every collision, and then either leaves or takes this step, on 15 sites a nm². It assumes a free way to where the path begins, which may be a ready hole in the layer, so the real chance may be orders of magnitude lower.", "collisions_per_site_and_s_at_10_Pa": [7600.0, 6900.0, 6300.0], "log10_chance_per_collision_if_the_way_in_is_free": {"rev-vdW-DF2": [-5.5, -5.6, -5.7], "r²SCAN+rVV10": [-7.8, -7.5, -7.2], "optB88-vdW": [-2.7, -3.3, -3.7], "RPBE": [-21.5, -18.8, -16.9], "range": [18.8, 15.5, 13.2], "range_without_RPBE": [5.1, 4.2, 3.5]}}}, "in_rev-vdW-DF2": {"apart": {"Al(C2H5)3*": "it lies clear of the slab; Al to a spectator's Cl"}, "along_the_path": {"before": {"eV_against_the_top_on_the_structures_mesh": -0.57, "parting_Al1–C2_Å": 2.31, "bonded": "C to 1 Al; Al to a spectator's Cl"}, "top": {"eV_against_the_top_on_the_structures_mesh": 0.0, "parting_Al1–C2_Å": 3.11, "bonded": "C to 1 Al; Al to a spectator's Cl"}, "after": {"eV_against_the_top_on_the_structures_mesh": -0.54, "parting_Al1–C2_Å": 3.92, "bonded": "C to 1 Al; Al to a spectator's Cl (×2)"}}, "at_the_top": {"bonds_to_the_slab_Å": {"C2–Al(s)": [2.04]}, "own_bonds_Å": {"C2–C5": 1.54, "Al1–C9": 1.96, "C9–C12": 1.54, "Al1–C16": 1.97, "C16–C19": 1.54}, "bader_charge_e": 0.18, "bader_charges_e": {"Al1": 2.18, "C2": -0.65, "C5": 0.02, "C9": -0.68, "C12": 0.02, "C16": -0.68, "C19": 0.04}, "work_function_eV": {"the_layer_alone": 5.41, "with_it": 4.75}, "wavenumbers_cm-1": "30i 38 48 58 82 91 110 118 139 149 169 180 193 207 211 251 268 318 444 532 592 631 654 666 895 903 910 930 938 947 954 973 981 1100 1164 1178 1197 1210 1214 1362 1365 1369 1388 1394 1412 1431 1437 1444 1448 1455 1459 2891 2904 2923 2925 2934 2936 2944 2976 2983 2986 2991 3003 3008 3018 3035", "to_the_nearest_spectators_Å": ["Al1–Cl(l) 2.28", "H4–Cl(l) 2.80", "H10–Cl(l) 2.81"], "structure_Å": "Al1 0.00 0.00 3.91; C2 -0.67 -2.41 2.06; H3 -1.11 -1.43 1.79; H4 0.32 -2.24 2.52; C5 -1.59 -3.18 3.01; H6 -2.06 -2.51 3.75; H7 -1.04 -3.96 3.56; H8 -2.42 -3.69 2.49; C9 -0.76 1.62 4.70; H10 -1.23 2.27 3.96; H11 -1.54 1.32 5.43; C12 0.39 2.36 5.42; H13 1.15 2.72 4.71; H14 0.02 3.24 5.96; H15 0.91 1.73 6.17; C16 0.80 -1.39 5.04; H17 0.97 -2.34 4.52; H18 1.82 -1.00 5.25; C19 0.05 -1.60 6.37; H20 0.60 -2.27 7.04; H21 -0.12 -0.66 6.91; H22 -0.94 -2.05 6.20; Al(s) -0.21 -3.36 0.31; Cl(l) 1.19 0.28 1.99; Cl(l) 3.06 -2.55 2.05; Cl(l) 0.13 3.49 1.83"}}, "notes": ["Al(C2H5)3* is bound differently on the clean face (Al to 2 Al; C to 1 Al), so the two faces' values are of unlike states.", "The two faces' tops are bound in unlike ways, so their difference includes a change of path.", "In RPBE the reactant lies above the free molecule at this structure, so barriers and rates from that state mean little there."], "doubts": ["The barrier to getting through the layer from the gas has no estimate here, and may be what limits this step."], "notes_on_the_results": {"doubts": ["Al(C2H5)3*, with the layer, moves an atom of the slab by about 0.87 Å, so it doesn't simply lie on the face as that was cut.", "The top, with the layer, moves an atom of the slab by about 0.98 Å, so it doesn't simply lie on the face as that was cut."]}, "run_times": ["a search for a fragment's layers with the learned potential PET-MAD (108 atoms): 1,717 s on 16 vCPUs (AMD EPYC).", "anneals by molecular dynamics, and relaxations with a learned potential, and not DFT (100 atoms): 121 s on one shared H100.", "relaxations with a learned potential, and not DFT (100 atoms): 1 s on one shared H100.", "rev-vdW-DF2 relaxation of a slab in our DFT code, 5 runs (100 atoms): 139 to 292 s each on 16 vCPUs (AMD EPYC).", "rev-vdW-DF2 single point on a slab in our DFT code, with a search for lower electronic states, 4 runs (100 to 122 atoms): 59 to 329 s each on 16 vCPUs (AMD EPYC, Intel Xeon).", "a search for a fragment's poses with the learned potential PET-MAD (110 atoms): 2,764 s on 16 vCPUs (AMD EPYC).", "a search for a step's saddles with the learned potential PET-MAD, 2 runs (110 to 122 atoms): 1,530 to 2,137 s each on 16 vCPUs (AMD EPYC).", "a search for a fragment's poses among spectators with the learned potential PET-MAD (122 atoms): 2,112 s on 16 vCPUs (Intel Xeon).", "rev-vdW-DF2 search for a saddle and its ends in our DFT code, with the learned potential PET-MAD choosing the steps (122 atoms): 5,889 s on 16 vCPUs (Intel Xeon).", "r²SCAN+rVV10 single point on a slab in our DFT code, with a search for lower electronic states, 2 runs (100 to 122 atoms): 161 to 374 s each on 16 vCPUs (AMD EPYC, Intel Xeon).", "optB88-vdW single point on a slab in our DFT code, with a search for lower electronic states, 2 runs (100 to 122 atoms): 51 to 59 s each on 16 vCPUs (AMD EPYC).", "RPBE single point on a slab in our DFT code, with a search for lower electronic states, 2 runs (100 to 122 atoms): 47 to 75 s each on 16 vCPUs (AMD EPYC).", "rev-vdW-DF2 force constants of an adsorbate by finite differences in our DFT code, 4 runs (122 atoms): 911 to 3,276 s each on 16 vCPUs (AMD EPYC, Intel Xeon)."]}